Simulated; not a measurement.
{"formula": "PbAlIO6", "space_group": "P312", "property": "spin–orbit splittings at the band edges", "method": {"name": "r²SCAN with spin–orbit coupling", "program": "dft", "known_error": "In our tests on 11 semiconductors with no atom heavier than tellurium, r²SCAN's split-off energies were typically 5% under the measured ones (in Carrier and Wei, arXiv:cond-mat/0403409), while its gaps are usually too narrow, and its spin splittings have had only one test against measurement (Sakano et al., arXiv:1205.3005)."}, "notes": ["The bands, and so the gap, were made self-consistent with spin–orbit coupling, with no atom moved.", "Coordinates of k are in the reciprocal axes of the conventional cell.", "The remaining notes are on the crystal's structure and ground state.", "The gap in r²SCAN is typically 20 to 30% too narrow, by our tests."], "structure": {"cell": {"a": 5.055, "c": 5.474}, "sites": [["Pb", "1a", 0, 0, 0], ["Al", "1d", "1/3", "2/3", 0.5], ["I", "1f", "2/3", "1/3", 0.5], ["O", "6l", 0.3836, 0.0038, 0.6933]], "relaxed_in": "r²SCAN", "starting_structure": "a calculated one from the Alexandria database"}, "values": {"r²SCAN_gap_without_the_coupling_eV": 2.5, "r²SCAN_gap_with_the_coupling_eV": 2.42, "valence_top_at": "near k = (0.67, −0.33, 0.17)", "conduction_bottom_at": "near k = (0.01, 0.01, 0.5)", "valence_spin_splitting_meV": 2, "conduction_spin_splitting_meV": 15, "conduction_spin_splitting_coefficient_α_eV_Å": 0.3}, "ground_state": {"method": "r²SCAN", "program": "dft", "energy_above_hull_meV_per_atom": 0, "magnetic_order": "none"}, "notes_on_the_results": {"notes": ["Without the coupling, neither edge is a threefold level that lies clear of the other bands, so no split-off energy is given.", "Spins at the valence edge: the band's two branches lie 1.8 meV apart. The edge is a valley away from the k-points at which time reversal makes them meet, so it has no linear coefficient.", "Spins at the conduction edge: the band's two branches lie 15 meV apart. The edge lies 0.026 Å⁻¹ from A, where time reversal makes them meet, and 2.9 meV lower than the band there. Near A they part by 2αk, with a linear coefficient α of 0.30 eV Å across [0 0 1] and next to nothing along it. The spins point towards the point or away from it, in a radial pattern. Their component along any one axis makes up at most 50% of their squared length, with each direction of k weighted by its splitting squared. Rashba's pattern makes up 0% of the spins' squared length, with the same weights."]}, "run_times": {"this_property": ["r²SCAN+SOC single point with band energies (9 atoms, 81 k-points, with a search for the band edges over many further k-points): 13 s on 16 vCPUs (Intel Xeon)."]}}